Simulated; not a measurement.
{"formula": "La4N2Se3", "space_group": "C2/c", "property": "Seebeck coefficient against doping and temperature", "of": {"carriers": "holes"}, "method": {"name": "Boltzmann equation at a constant relaxation time, on r²SCAN's bands with spin–orbit coupling and without rVV10", "program": "The DFT code and BoltzTraP2 26.3.1", "known_error": "In our only tests with gaps over 1 eV in r²SCAN, on three oxides and TiCoSb, whose gaps reach 2.2 eV, it fell short of all 14 measured coefficients, typically by a third."}, "notes": ["BoltzTraP2 interpolated the bands from 301 k-points that symmetry leaves distinct, and misses further points near the edges by about 1 meV.", "Each mass is that of one parabolic band with as many holes and the same conductivity or Seebeck coefficient.", "The values without an axis are for grains of all orientations side by side. In so low a symmetry the axes are the conductivity's principal ones, which are found anew at each doping and temperature.", "While one sign of carrier conducts, the coefficient depends on how the relaxation time changes with energy, and not on its length. The second set of values has scattering in proportion to the density of states, which in doped crystals missed measurements by more, nearly always falling short, and sometimes had the wrong sign.", "Doping only moves the Fermi level in the static crystal's bands, which is crude at 10²¹ per cm³. Phonon drag and polarons are left out, and whether the crystal can be so doped or so heated isn't calculated.", "The remaining notes are on the crystal's structure and ground state.", "The gap in r²SCAN+rVV10 is typically 20 to 30% too narrow, by our tests."], "caution": "Some of these results are doubtful; see the notes after them.", "values": {"net_doping_per_cm3": [1e+18, 1e+19, 1e+20, 1e+21], "seebeck_coefficient_microvolt_per_K": {"300 K": [678, 480, 283, 98], "600 K": [749, 551, 353, 160], "900 K": [790, 592, 394, 198]}, "seebeck_coefficient_with_scattering_by_density_of_states_microvolt_per_K": {"300 K": [618, 420, 225, 51], "600 K": [706, 507, 310, 122], "900 K": [756, 558, 360, 168]}, "seebeck_coefficient_by_axis_microvolt_per_K": {"best conducting": {"300 K": [677, 478, 282, 96], "600 K": [744, 546, 348, 153], "900 K": [781, 582, 384, 187]}, "second": {"300 K": [686, 488, 292, 106], "600 K": [758, 559, 361, 168], "900 K": [802, 604, 406, 212]}, "third": {"300 K": [669, 471, 274, 93], "600 K": [750, 551, 354, 164], "900 K": [798, 600, 402, 209]}}, "conductivity_over_relaxation_time_1e18_per_ohm_m_s": {"300 K": [0.015, 0.15, 1.5, 11], "600 K": [0.0095, 0.094, 0.93, 7.8], "900 K": [0.0068, 0.068, 0.67, 6.0]}, "conductivity_over_relaxation_time_by_axis_1e18_per_ohm_m_s": {"best conducting": {"300 K": [0.026, 0.26, 2.5, 19], "600 K": [0.015, 0.15, 1.5, 12], "900 K": [0.011, 0.11, 1.0, 9.2]}, "second": {"300 K": [0.013, 0.13, 1.3, 10], "600 K": [0.0084, 0.084, 0.83, 7.2], "900 K": [0.0063, 0.063, 0.63, 5.7]}, "third": {"300 K": [0.0078, 0.077, 0.75, 5.3], "600 K": [0.0046, 0.046, 0.45, 3.7], "900 K": [0.0033, 0.033, 0.33, 3.0]}}, "fermi_level_below_the_valence_band_top_eV": {"300 K": [-0.14, -0.09, -0.02, 0.06], "600 K": [-0.35, -0.23, -0.11, 0.02], "900 K": [-0.58, -0.4, -0.22, -0.03]}, "conductivity_mass_in_electron_masses": {"300 K": [1.8, 1.8, 1.9, 2.5], "600 K": [3.0, 3.0, 3.0, 3.6], "900 K": [4.2, 4.2, 4.2, 4.7]}, "seebeck_mass_in_electron_masses": {"300 K": [4.2, 4.2, 4.1, 3.5], "600 K": [3.6, 3.6, 3.6, 3.3], "900 K": [3.3, 3.3, 3.3, 3.2]}, "highest_power_factor_over_relaxation_time_1e10_W_per_m_K2_s": {"300 K": 16, "600 K": 21, "900 K": 23}, "doping_at_that_power_factor_per_cm3": {"300 K": 4e+20, "600 K": 7e+20, "900 K": 1e+21}, "seebeck_coefficient_at_that_power_factor_microvolt_per_K": {"300 K": 179, "600 K": 191, "900 K": 198}, "gap_of_these_bands_eV": 1.9}, "structure": {"cell": {"a": 13.347, "b": 10.342, "c": 6.57, "beta": 89.96}, "sites": [["La", "8f", 0.1255, 0.1816, 0.0295], ["La", "8f", 0.1647, 0.422, 0.5741], ["N", "8f", 0.2058, 0.3745, 0.9164], ["Se", "4e", 0, 0.4031, 0.25], ["Se", "8f", 0.1162, 0.1308, 0.5356]], "relaxed_in": "r²SCAN+rVV10", "starting_structure": "a calculated one from the Materials Project"}, "ground_state": {"method": "r²SCAN+rVV10", "program": "dft", "energy_above_hull_meV_per_atom": 0, "magnetic_order": "none"}, "notes_on_the_results": {"notes": ["The bands have a gap of 1.90 eV, against a gap of 1.92 eV without spin–orbit coupling. r²SCAN puts empty f bands too low and filled ones too high, so these results would be unreliable if the narrow f bands of La lay near a band edge, which this calculation doesn't tell.", "Within 0.3 eV of their top, the valence bands have maxima at a point near k = (0.77, 0.31, −0.07) (2 valleys), at the zone-boundary point k = (0.5, 0.5, 0.5) (2 valleys, 0.02 eV lower), at the zone-boundary point k = (0, 0, 0.5) (one valley, 0.11 eV lower), at a point near k = (0.17, 0.62, −0.13) (2 valleys, 0.14 eV lower) and further off at other points. Here k is in the reciprocal axes of the conventional cell. Valleys with a barrier of under 15 meV between them count as one.", "The highest power factor is sought among the dopings of 10¹⁷ to 10²¹ per cm³ that give the coefficient the carriers' own sign, and leave the Fermi level within 0.5 eV of the gap. At 900 K it is still rising at one of those limits."]}, "run_times": {"this_property": ["r²SCAN single point (18 atoms, 24 k-points): 17 s on 4 vCPUs (AMD EPYC).", "r²SCAN single point (18 atoms, 90 k-points): 15 s on 16 vCPUs (AMD EPYC).", "r²SCAN single point with band energies, 3 runs (18 atoms, 24 k-points): from 12 s (bands at 63 k-points) to 19 s (bands at 66 k-points) on 16 vCPUs, summing to 46 s.", "r²SCAN single point with band energies (18 atoms, 24 k-points, bands at 15 k-points): 21 s on 4 vCPUs (AMD EPYC).", "r²SCAN+SOC single point with band energies, 3 runs (18 atoms, 24 k-points): from 46 s (bands at 30 k-points) to 3.0 min (bands at 184 k-points) on 16 vCPUs (AMD EPYC), summing to 5.9 min.", "BoltzTraP2, band interpolation and Boltzmann transport (18 atoms, 18 bands, 301 irreducible k-points): 4 s on 4 vCPUs (AMD EPYC).", "BoltzTraP2, band interpolation and search for valleys (18 atoms, 18 bands, 301 irreducible k-points): 3 s on 4 vCPUs (AMD EPYC).", "Together these used 1.9 vCPU-hours."]}}